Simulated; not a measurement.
{"material": "amorphous Hf₀.₈Mg₀.₂O₁.₁N₀.₄₇ on 4H-SiC", "family": "amorphous insulators on GaN and silicon carbide", "design": {"channel": "4H-SiC", "host": "Hf", "guest": "Mg", "share": 0.2, "nitrogen": 0.3}, "what": "one cell of amorphous Hf₀.₈Mg₀.₂O₁.₁N₀.₄₇", "formula": "Hf32Mg8N18O45", "method": "Quenched from the melt with the learned potential PET-MAD, which also gave the vibrations, and relaxed with its cell in r²SCAN (our DFT code). The gap with vibrations is from one snapshot, so its difference from the gap at rest is noisy. A gap is at Γ. It passes over one filled level for every 20 anions, and up to as many empty ones that are spread over fewer than ten atoms. The optical permittivity is from r²SCAN in VASP.", "check_against_measurements": {"summary": "Barriers for holes were compared with 18 photoemission values from three groups, mostly of simple oxides on GaN. A change of insulator within one group's values was 0.63 eV off, against 1.03 eV for predicting no change, but among the metal oxides alone it was hardly better than predicting no change. Barriers for electrons failed the same check (1.6 eV off, no better than no change), and oxynitrides, the interface's own dipole and the other properties are unchecked.", "properties": {"barrier for holes": {"bar": "missed, with an error in a change of 0.63 eV, where 0.5 was allowed and predicting no change gives 1.03", "least_change_taken_as_resolved": "0.65 eV"}}, "failed": {"barrier for electrons": "an error in a change of 1.63 eV, against a bar of 0.50 and 1.60 for predicting no change"}}, "known_limit": "Against 12 measured cases on GaN and SiC, ten of this method's conduction edges were within about 0.8 eV, as often high as low. MgO's was about 3 eV too low, and that of an oxide of Al and Ti 1.5 eV too high. So a change in the barrier for electrons between insulators was no better than predicting none.", "caveats": ["By our own rule, a cell is partly crystallised if its cations' strongest Bragg peak is over half a perfect crystal's. Glassy ones have 0.15 to 0.4 of it, and some lie between.", "The hybrid's gaps of these glasses can miss those of real films by about 2 eV either way. Silica's is 9.9 eV against a measured 8.9 (Afanas'ev and Stesmans, 2000), and MgO's barriers on GaN are 2.3 eV for holes and 0.1 for electrons, against a measured 1.2 and 2.8 (Supardan and colleagues, 2019)."], "quench_ps": 14.4, "partly_crystallised": false, "density_g_cm3": 8.555, "optical_permittivity_zz": 4.73, "gap_ev": {"r2scan": 3.442, "hse06": 4.289, "dielectric_dependent_pbe0": 4.722, "dielectric_dependent_pbe0_with_vibrations": 4.57}, "cations": {"Hf": {"anions_around": 5.875, "median_bond_angstrom": 2.111}, "Mg": {"anions_around": 4.625, "median_bond_angstrom": 2.023}}, "largest_force_left_ev_angstrom": 0.025, "structure_from_learned_potential": {"lattice_angstrom": [[11.004, 0.0, 0.0], [0.0, 11.004, 0.0], [0.0, 0.0, 11.004]], "sites_fractional": [["Hf", 0.1621, 0.3964, 0.3558], ["O", 0.9912, 0.6998, 0.8306], ["Hf", 0.7056, 0.1212, 0.0958], ["Mg", 0.7987, 0.6141, 0.1619], ["Hf", 0.854, 0.9283, 0.9339], ["Hf", 0.0329, 0.2595, 0.789], ["O", 0.0595, 0.244, 0.9707], ["N", 0.4759, 0.0261, 0.8332], ["N", 0.0562, 0.4318, 0.7497], ["N", 0.8766, 0.908, 0.7345], ["O", 0.1723, 0.7488, 0.0735], ["N", 0.2551, 0.2445, 0.4016], ["Hf", 0.3975, 0.8827, 0.3074], ["O", 0.7343, 0.7675, 0.2547], ["Hf", 0.4724, 0.3838, 0.0333], ["O", 0.6994, 0.0617, 0.6106], ["N", 0.5496, 0.4168, 0.2214], ["Hf", 0.6387, 0.9743, 0.77], ["O", 0.3309, 0.0313, 0.6428], ["Hf", 0.3476, 0.607, 0.4864], ["Hf", 0.9177, 0.515, 0.8353], ["Hf", 0.8948, 0.0437, 0.5872], ["Mg", 0.4237, 0.0168, 0.0195], ["O", 0.6972, 0.337, 0.6791], ["O", 0.6294, 0.18, 0.2602], ["O", 0.8832, 0.5373, 0.6352], ["Mg", 0.306, 0.7179, 0.9514], ["O", 0.8284, 0.9814, 0.1316], ["O", 0.3872, 0.2341, 0.1512], ["Mg", 0.684, 0.8398, 0.4043], ["Mg", 0.1359, 0.6763, 0.2437], ["Hf", 0.4894, 0.5993, 0.2085], ["O", 0.0292, 0.7276, 0.6013], ["Mg", 0.0067, 0.6955, 0.0224], ["Hf", 0.6483, 0.1047, 0.4355], ["Hf", 0.16, 0.819, 0.4759], ["O", 0.8598, 0.2136, 0.18], ["O", 0.2631, 0.0831, 0.9609], ["O", 0.8456, 0.7715, 0.0403], ["Hf", 0.9546, 0.0641, 0.2851], ["Hf", 0.7157, 0.3521, 0.2894], ["O", 0.549, 0.9562, 0.388], ["Hf", 0.3916, 0.8609, 0.7155], ["O", 0.4792, 0.7896, 0.1701], ["N", 0.1278, 0.3768, 0.172], ["Hf", 0.7172, 0.266, 0.8466], ["O", 0.8225, 0.4446, 0.1782], ["O", 0.0237, 0.109, 0.4473], ["O", 0.1722, 0.1838, 0.7001], ["N", 0.3572, 0.5456, 0.0894], ["Hf", 0.1465, 0.934, 0.1092], ["Hf", 0.0787, 0.8512, 0.7657], ["O", 0.2609, 0.9671, 0.4197], ["N", 0.7135, 0.4529, 0.4447], ["N", 0.8552, 0.358, 0.9114], ["O", 0.0149, 0.3973, 0.4778], ["O", 0.3182, 0.9653, 0.1636], ["Hf", 0.9523, 0.3522, 0.0849], ["O", 0.3393, 0.4669, 0.348], ["O", 0.276, 0.7487, 0.334], ["N", 0.5095, 0.6707, 0.3925], ["Hf", 0.2161, 0.2174, 0.0787], ["Hf", 0.8397, 0.356, 0.558], ["N", 0.3033, 0.3357, 0.9403], ["N", 0.0487, 0.8994, 0.2667], ["O", 0.6776, 0.8499, 0.9086], ["O", 0.2501, 0.4881, 0.6024], ["O", 0.0159, 0.5184, 0.9955], ["O", 0.5786, 0.9935, 0.1001], ["Hf", 0.6507, 0.8201, 0.0992], ["N", 0.2905, 0.7621, 0.5859], ["Hf", 0.8487, 0.7278, 0.6745], ["Hf", 0.2022, 0.1101, 0.5208], ["O", 0.9694, 0.6548, 0.2002], ["Hf", 0.3377, 0.1466, 0.7906], ["N", 0.5243, 0.4656, 0.8721], ["Hf", 0.4246, 0.2986, 0.3194], ["O", 0.6156, 0.2613, 0.0046], ["N", 0.7563, 0.0888, 0.9038], ["O", 0.7939, 0.2286, 0.4296], ["Hf", 0.595, 0.633, 0.8885], ["O", 0.8111, 0.9872, 0.4072], ["O", 0.0929, 0.1077, 0.1654], ["Hf", 0.3687, 0.4636, 0.7587], ["O", 0.523, 0.2371, 0.4635], ["O", 0.0385, 0.9264, 0.9438], ["O", 0.4149, 0.2891, 0.7107], ["N", 0.6249, 0.6313, 0.0703], ["Mg", 0.8984, 0.8153, 0.217], ["O", 0.0846, 0.9537, 0.6025], ["N", 0.4831, 0.531, 0.6111], ["Hf", 0.0726, 0.5358, 0.5897], ["O", 0.5656, 0.8465, 0.6663], ["O", 0.7573, 0.6286, 0.8001], ["Hf", 0.2087, 0.4816, 0.0038], ["O", 0.1429, 0.5951, 0.4184], ["O", 0.7471, 0.7363, 0.5302], ["N", 0.9032, 0.2031, 0.6717], ["Mg", 0.5423, 0.3477, 0.5995], ["O", 0.4524, 0.7401, 0.8562], ["O", 0.2528, 0.575, 0.8544], ["Hf", 0.6243, 0.5963, 0.5112], ["O", 0.2431, 0.8504, 0.8341]]}, "structure_after_r2scan": {"lattice_angstrom": [[11.073, 0.063, 0.112], [0.063, 11.404, 0.205], [0.112, 0.205, 10.577]], "sites_fractional": [["Hf", 0.1719, 0.3966, 0.3542], ["O", 0.99, 0.7035, 0.8281], ["Hf", 0.7172, 0.1062, 0.0934], ["Mg", 0.8222, 0.5915, 0.2658], ["Hf", 0.8616, 0.9152, 0.9104], ["Hf", 0.0399, 0.2661, 0.7865], ["O", 0.0663, 0.2418, 0.9726], ["N", 0.4754, 0.0253, 0.8366], ["N", 0.0566, 0.4345, 0.7481], ["N", 0.8541, 0.901, 0.7119], ["O", 0.1468, 0.7767, 0.0685], ["N", 0.254, 0.2375, 0.3859], ["Hf", 0.3984, 0.8894, 0.2978], ["O", 0.7419, 0.7614, 0.2725], ["Hf", 0.4909, 0.3506, 0.022], ["O", 0.6928, 0.0922, 0.6316], ["N", 0.5412, 0.4068, 0.1992], ["Hf", 0.6352, 0.9694, 0.7711], ["O", 0.3267, 0.0292, 0.6369], ["Hf", 0.3393, 0.6159, 0.498], ["Hf", 0.9117, 0.5087, 0.8343], ["Hf", 0.891, 0.0493, 0.5896], ["Mg", 0.4427, 0.0415, 0.0307], ["O", 0.6981, 0.352, 0.6699], ["O", 0.6226, 0.1812, 0.258], ["O", 0.8853, 0.5383, 0.627], ["Mg", 0.307, 0.7158, 0.9691], ["O", 0.8459, 0.9867, 0.1508], ["O", 0.3963, 0.2055, 0.1453], ["Mg", 0.6841, 0.8527, 0.4168], ["Mg", 0.1601, 0.6768, 0.236], ["Hf", 0.4734, 0.5916, 0.2064], ["O", 0.0258, 0.7261, 0.5838], ["Mg", 0.996, 0.6846, 0.0301], ["Hf", 0.6415, 0.1093, 0.4395], ["Hf", 0.1449, 0.8419, 0.4588], ["O", 0.8482, 0.2212, 0.1748], ["O", 0.2637, 0.0969, 0.9513], ["O", 0.8546, 0.7855, 0.0455], ["Hf", 0.9658, 0.0476, 0.2815], ["Hf", 0.7127, 0.3487, 0.2712], ["O", 0.5448, 0.9645, 0.3874], ["Hf", 0.3901, 0.8617, 0.7175], ["O", 0.483, 0.7824, 0.1793], ["N", 0.1213, 0.3641, 0.1741], ["Hf", 0.7504, 0.2382, 0.8124], ["O", 0.8228, 0.4496, 0.1665], ["O", 0.0176, 0.1176, 0.4489], ["O", 0.1759, 0.1922, 0.6884], ["N", 0.3039, 0.5882, 0.1285], ["Hf", 0.1712, 0.9483, 0.0302], ["Hf", 0.1064, 0.8258, 0.7467], ["O", 0.26, 0.9765, 0.4084], ["N", 0.7325, 0.4737, 0.4117], ["N", 0.8615, 0.3465, 0.9004], ["O", 0.0191, 0.3997, 0.4731], ["O", 0.3253, 0.9517, 0.1385], ["Hf", 0.9477, 0.3468, 0.08], ["O", 0.3529, 0.4489, 0.3566], ["O", 0.2763, 0.7616, 0.3476], ["N", 0.4979, 0.6557, 0.3894], ["Hf", 0.2161, 0.2202, 0.0913], ["Hf", 0.839, 0.3653, 0.5423], ["N", 0.3032, 0.3498, 0.9625], ["N", 0.0241, 0.8888, 0.3271], ["O", 0.6773, 0.8392, 0.906], ["O", 0.2485, 0.4945, 0.6145], ["O", 0.0105, 0.515, 0.9964], ["O", 0.5936, 0.9821, 0.1082], ["Hf", 0.6569, 0.8023, 0.1046], ["N", 0.266, 0.7644, 0.6162], ["Hf", 0.851, 0.726, 0.6674], ["Hf", 0.1954, 0.1102, 0.514], ["O", 0.9822, 0.6523, 0.2195], ["Hf", 0.3421, 0.1403, 0.7779], ["N", 0.5115, 0.4778, 0.8882], ["Hf", 0.4276, 0.2875, 0.3176], ["O", 0.6244, 0.2386, 0.9777], ["N", 0.7668, 0.0692, 0.9021], ["O", 0.7785, 0.2425, 0.4288], ["Hf", 0.5926, 0.6341, 0.8862], ["O", 0.7981, 0.0022, 0.4266], ["O", 0.1031, 0.0762, 0.1513], ["Hf", 0.3599, 0.4663, 0.7751], ["O", 0.5204, 0.2437, 0.4727], ["O", 0.0395, 0.9454, 0.8932], ["O", 0.4143, 0.2939, 0.7301], ["N", 0.6148, 0.6334, 0.0713], ["Mg", 0.9059, 0.8107, 0.2215], ["O", 0.0813, 0.9561, 0.6066], ["N", 0.4812, 0.5314, 0.6189], ["Hf", 0.0718, 0.538, 0.5816], ["O", 0.5583, 0.8676, 0.6488], ["O", 0.7609, 0.6246, 0.8026], ["Hf", 0.2017, 0.4868, 0.0238], ["O", 0.163, 0.5789, 0.4104], ["O", 0.7294, 0.7282, 0.5362], ["N", 0.8996, 0.2093, 0.6786], ["Mg", 0.5342, 0.3518, 0.6102], ["O", 0.4489, 0.7386, 0.853], ["O", 0.2484, 0.5821, 0.867], ["Hf", 0.6201, 0.5911, 0.5047], ["O", 0.2499, 0.8655, 0.8592]]}, "run_times": ["r²SCAN and HSE06 on the channel's crystal in our DFT code (8 atoms): 8 s on 16 vCPUs (Intel Xeon).", "melt, quench and vibrations of the glass with PET-MAD, 6 runs (103 atoms): 2,665 to 5,043 s each on 4 vCPUs (AMD EPYC).", "r²SCAN relaxation of the glass in our DFT code, 6 runs (103 atoms): 160 to 564 s each on 16 vCPUs (AMD EPYC, Intel Xeon).", "levels of the glass in our DFT code, once with HSE06 and twice with dielectric-dependent PBE0, 6 runs (103 atoms): 505 to 885 s each on 16 vCPUs (AMD EPYC, Intel Xeon).", "melt and quench of the insulator on the channel with PET-MAD, 10 runs (281 atoms): 1,084 to 1,860 s each on 16 vCPUs (AMD EPYC).", "r²SCAN relaxation of the stack in our DFT code, 10 runs (377 atoms): 238 to 1,096 s each on 16 vCPUs (Intel Xeon)."]}